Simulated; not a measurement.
{"formula": "LiMn2ZrSe6", "space_group": "P-3m1", "property": "Bader charges", "method": {"name": "r²SCAN+rVV10, with Bader's analysis of the density", "program": "our DFT code", "known_error": "In our tests on over 100 crystals, our DFT code's and VASP's mean charges of an element differed by 0.01 e in the median, and by about 0.3 e at most, in perchlorates, where our DFT code's match a calculation with all the electrons."}, "notes": ["Sites are numbered by element in the order of the structure's list, and are given only where an element's atoms differ by 0.05 e or more.", "A Bader charge is not an oxidation state: in a salt it's usually smaller, and in an alloy it also counts how the atoms share the space.", "Our own script averages the atoms' charges, and gives any maximum of the density on a bond between two like atoms of a non-metal or metalloid to those atoms.", "Electrons between the atoms, as in an electride, count as an atom's unless the density has a maximum there.", "The remaining notes are on the crystal's structure and ground state.", "Without a U, r²SCAN+rVV10 can turn an insulating sulfide or selenide with moments into a metal, as r²SCAN did GaV₄S₈ in our tests, though most such metals had no gap in HSE06 either.", "r²SCAN+rVV10 can give a metal moments that are too large, or that the real one lacks, and can choose the wrong order."], "caution": "The crystal's structure or ground state is in some doubt; see the notes after the results.", "values": {"mean_charges_e": {"Li": 0.89, "Mn": 1.18, "Zr": 1.99, "Se": -0.87}, "charges_of_unlike_sites_e": {"Se1": -1.01, "Se2": -1.0, "Se3": -0.62}, "mean_basin_volumes_Å3": {"Li": 3.6, "Mn": 10.8, "Zr": 13.0, "Se": 29.3}}, "structure": {"cell": {"a": 3.69, "c": 18.175}, "sites": [["Li", "1a", 0, 0, 0], ["Mn", "2c", 0, 0, 0.1714], ["Zr", "1b", 0, 0, 0.5], ["Se", "2d", "1/3", "2/3", 0.0906], ["Se", "2d", "1/3", "2/3", 0.4113], ["Se", "2d", "1/3", "2/3", 0.7548]], "relaxed_in": "r²SCAN+rVV10", "starting_structure": "a calculated one, made by putting other elements into a structure from the Materials Project or the Crystallography Open Database and relaxing it with the learned potential PET-OMat"}, "ground_state": {"method": "r²SCAN+rVV10", "program": "our DFT code", "energy_above_hull_meV_per_atom": 42, "magnetic_order": "ferromagnetic", "kind_of_order_is_decided_in_this_method": false}, "notes_on_the_results": {"notes": ["The remaining notes are on the crystal's structure and ground state.", "The crystal's relaxation moved far from the starting structure.", "The magnetic order is undecided, since the lowest states are too close to rank with confidence."]}, "run_times": {"this_property": ["Our DFT code, r²SCAN+rVV10 single point with Bader charges (10 atoms, 450 k-points, spin-polarised): 38 s on 16 vCPUs (Intel Xeon)."]}}